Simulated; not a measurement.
{"formula": "ZnGa2Se4", "space_group": "P-42m", "property": "point defect", "of": {"defect": "Pm on Zn's site"}, "method": {"name": "HSE06 supercell at one k-point, with the atoms held where r²SCAN left them after a search in PBEsol, and corrected for its size, with the 4f electrons of Pm held in the core, as many as Pm³⁺ has", "program": "VASP 6.6.1, with our DFT code for the band gap and the permittivities, and pydefect 0.10.1 for the correction", "known_error": "This sort of defect wasn't checked systematically, but donors' levels deeper than 0.1 eV were 0.3 eV from measured ones on average, and anion vacancies' 0.5 eV; any level at which the 4f shell of Pm gains or loses an electron is missing, and so is any charge that needs one."}, "notes": ["Charges from +1 to −1 were calculated, in a supercell of 56 atoms whose images lie 11.3 Å apart. There, at one mean-value k-point, away from Γ, VASP relaxed ten defect structures with PBEsol, and then, with r²SCAN, the best at each charge that the defect held. A relaxation stops, often at its first step in the second functional, once it is predicted to gain under 4 meV more in the first or 8 meV in the second, and that gain is counted. One that runs out of steps may have up to 50 meV left. The size correction (after Kumagai and Oba) uses a static permittivity of 9.9 to 10.2 by axis.", "The 4f electrons of Pm are held in the core, so any band edge, level or trapping that they would bring is left out.", "Only the nearest neighbours are listed, so longer bonds may be left out.", "A shallow level's depth isn't the hybrid's own, since the model takes its mass and permittivity from the study in r²SCAN.", "The remaining notes are on the crystal's structure and ground state.", "The gap in r²SCAN is typically 20 to 30% too narrow, by our tests."], "caution": "The crystal's structure or ground state is in some doubt; see the notes after the results.", "values": {"host_band_gap_eV": 2.17, "stable_charges": [1, 0], "transition_levels": [{"charges": "+1/0", "above_valence_band_eV": 2.15, "below_conduction_band_eV": 0.02, "kind": "shallow donor"}]}, "structure": {"cell": {"a": 5.463, "c": 5.635}, "sites": [["Zn", "1a", 0, 0, 0], ["Ga", "2f", 0.5, 0, 0.5], ["Se", "4n", 0.2659, 0.2659, 0.2394]], "relaxed_in": "r²SCAN", "starting_structure": "a calculated one from the Alexandria database"}, "ground_state": {"method": "r²SCAN", "program": "our DFT code", "energy_above_hull_meV_per_atom": 9, "magnetic_order": "none"}, "notes_on_the_results": {"notes": ["VASP then ran HSE06 on three of the defect's structures and on the perfect cell, with the atoms held. Those are the states that were stable in r²SCAN or might become so, and the hybrid hasn't tested any other charge. The valence-band top is the perfect cell's highest level, moved by r²SCAN's step from its k-point to the true top, and the gap of 2.2 eV is HSE06's by our DFT code.", "As the Fermi level rises through the gap, the defect's charge goes from +1 to 0. (+1/0) is shallow: no deeper state of its electron was found, and a hydrogen-like model with a calculated band mass of 0.17 free-electron masses binds it by roughly 0.023 eV. No negative state was found to be stable in the gap (though the crossing (+1/−1) lies only 0.23 eV inside the conduction band).", "Counting from the valence-band top, the study from r²SCAN's energies, in the same gap, has (+1/0) shallow, about 0.023 eV from the conduction-band bottom by a hydrogen-like model.", "At a charge of +1, it has 4 Se at 2.77 Å, where Zn had 4 Se at 2.46 Å.", "The remaining notes are on the crystal's structure and ground state.", "The crystal lies 9 meV per atom above another structure of this formula, one from the Materials Project in space group I-4."]}, "run_times": {"this_property": ["Our DFT code, r²SCAN single point (7 atoms, 54 k-points): 7 s on 4 vCPUs (Intel Xeon).", "Our DFT code, HSE06 single point with band energies, 2 runs (7 atoms, 54 k-points, bands at 1 k-point): 20 to 42 s each on 16 vCPUs.", "Our DFT code, r²SCAN single point with band energies (7 atoms, 108 k-points, bands at 4 k-points): 8 s on 4 vCPUs (Intel Xeon).", "Our DFT code, r²SCAN DFPT Γ-point phonons, permittivity and Born charges with their ground state (7 atoms, 5×5×5 k-mesh, further k-points of its own for the field's response): 29 s on 16 vCPUs (AMD EPYC).", "pydefect, finite-size charge corrections, 11 runs: 2 to 3 s each on 4 vCPUs, summing to 24 s.", "Its runs, timed or not, include those on the perfect crystal, and the semilocal search for the defect's structures."]}}